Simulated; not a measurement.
{"title": "Zn(CH₃)₂(g) → ZnCH₃* + CH₃*, at two top atoms that face each other across a trough (bare Ga and bare As) on GaAs(110)", "sort": "dissociative adsorption", "process": "epitaxy on GaAs from the vapour, or its doping, pretreatment or contamination", "equation": "Zn(CH₃)₂(g) → ZnCH₃* + CH₃*", "surface": "GaAs(110): unreconstructed, and the face of cleavage rather than the usual one of growth. It is clean. The site is two top atoms that face each other across a trough (Ga and As), which are bare. In the equation, * marks a group on the surface.", "molecules": ["dimethylzinc"], "series": [{"series": "dissociative adsorption, as the site changes (reaction: Zn(CH₃)₂(g) → ZnCH₃* + CH₃*; crystal: GaAs; face: (110); cover of the other sites: none)", "what_changes": "the site", "here": "at two top atoms that face each other across a trough (bare Ga and bare As)"}, {"series": "dissociative adsorption, as the reaction changes (crystal: GaAs; face: (110); cover of the other sites: none; at two top atoms that face each other across a trough (bare Ga and bare As))", "what_changes": "the reaction", "here": "Zn(CH₃)₂(g) → ZnCH₃* + CH₃*"}, {"series": "dissociative adsorption, as the crystal changes (reaction: Zn(CH₃)₂(g) → ZnCH₃* + CH₃*; face: (110); cover of the other sites: none; site: two top atoms that face each other across a trough)", "what_changes": "the crystal", "here": "GaAs, at two top atoms that face each other across a trough (bare Ga and bare As)"}], "method": {"slab": "The slab has 5 atomic layers, and was built at the bulk's r²SCAN+rVV10 lattice constants. Its lowest layer is held, as is the underside's ending of H. The top's reconstruction and cover were chosen, and weren't tested against others. For this record DFT relaxed all but the 24 held atoms of the slab's 72 (Ga₃₀As₃₀H₁₂), in a periodic cell of 11.98 by 11.30 Å at 90° (1.35 nm²) that is 27.5 Å high.", "dft": "Plane-wave PAW DFT in our DFT code, with a cutoff of 510 eV (around which the plane waves fade out), a 2×2 mesh of k-points shifted from Γ by 0.5 and 0.5 of a step, Gaussian smearing of 0.02 eV and a dipole correction. Each gas is one molecule in a box, at the same cutoff. Structures were converged on r²SCAN+rVV10's own forces, to 0.03 eV/Å unless a doubt says otherwise, by our optimiser, in which a learned potential only chooses the next point. Each energy is then a single point with a search for lower electronic states, magnetic ones included. The values in HSE06-D3(BJ), rev-vdW-DF2, RPBE and ωB97M-V are such single points on r²SCAN+rVV10's structures, and not those methods' own minima or saddles. RPBE has no dispersion term, so can put a state that dispersion binds, as it does a large adsorbed molecule, far too high.", "search": "Paths were searched with the potential PET-MAD (PET-MAD-S 1.6, learned from r²SCAN without spin), with D3(BJ) added. From 2 choices of reacting atoms it relaxed 100 poses with the bonds half made, tried to climb from 14 of them to saddles, and drove the bonds from 10 other starts, and found 11 paths, repeats included. The choices were of these sorts: ZnCH₃ goes to the Ga atom and CH₃ to the As atom; ZnCH₃ goes to the As atom and CH₃ to the Ga atom. One of the lowest paths was then tried in DFT. Each saddle has a negative curvature in DFT, and was followed down on both sides. A lower path, or another reaction altogether, may exist. Any barrier between the gas and the path's start wasn't searched for in DFT.", "zero_point_terms": "They are harmonic, from the vibrations of 17 atoms at and around the reacting bonds, with all the others held. Each is for r²SCAN+rVV10's own states, and needn't suit a method whose value is between others.", "warnings": "The optimiser's points go through the program's interface for dynamics, which can warn of a trajectory's energy whenever the search jumps to an unrelated structure. A real change of electronic state at a given structure shows against its single point, and is then listed as a doubt."}, "known_errors": ["This sort of step missed our check against measurements. Against 3 measured activation energies of hydrides' and HCl's sticking on Si(001) and Ge(001), with zero-point terms added and the lowest of our mechanisms for each, r²SCAN+rVV10 was off by 0.33 eV on average (98% of their mean size), and too low in each. On the same structures the error was 0.26 eV (77%) in HSE06-D3(BJ), 0.21 eV (62%) in rev-vdW-DF2, 0.19 eV (57%) in RPBE. An apparent activation energy of sticking is only a rough measure of the saddle's energy from the gas.", "In 94 random steps of this kind, a second search with two to four times the tries found a path more than 0.1 eV lower, or one with no barrier, in 6, where barriers averaged 1.0 eV. Six slower ones hadn't ended, and neither search can find a mechanism that wasn't among its routes.", "On our structures, mostly of non-metals, VASP's single points repeated 133 of r²SCAN+rVV10's barriers to 0.008 eV on average (1% of their mean size), and 159 reaction energies to 0.012 eV (1%). A finer k-mesh moved such values by under 0.01 eV on average (under 1%), and by 0.17 eV at most.", "Energies are electronic ones, extrapolated to no smearing, with no zero-point, thermal or entropy terms and no spin–orbit coupling. They hold for this slab and coverage, and the slab's size wasn't varied for this case."], "reacting_bonds": {"site_and_mechanism": "ZnCH₃ goes to the As atom and CH₃ to the Ga atom", "bonds_to_form": ["Zn73–As8", "C74–Ga5"], "bonds_to_break": ["Zn73–C74"]}, "outcome": "One saddle was found on the path.", "values": [{"quantity": "barrier", "definition": "The energy of the saddle less that of the path's start.", "eV": {"r²SCAN+rVV10": 0.04, "HSE06-D3(BJ)": 0.03, "rev-vdW-DF2": 0.09, "RPBE": 0.09, "ωB97M-V": 0.1}, "agreement": "The slab's 4 methods with dispersion span 0.07 eV.", "zero_point_term_to_add_eV": {"r²SCAN+rVV10": -0.02}}, {"quantity": "saddle's energy from the gas", "definition": "The energy of the saddle less that of the reactants apart. It's negative where the saddle lies below the gas's level.", "eV": {"r²SCAN+rVV10": -0.68, "HSE06-D3(BJ)": -0.79, "rev-vdW-DF2": -0.38, "RPBE": 0.33, "ωB97M-V": -0.58}, "agreement": "The slab's 4 methods with dispersion agree on the sign, and span 0.41 eV, or 60% of r²SCAN+rVV10's value. RPBE, without dispersion, has the opposite sign to r²SCAN+rVV10.", "zero_point_term_to_add_eV": {"r²SCAN+rVV10": 0.02}}, {"quantity": "reverse barrier", "definition": "The energy of the saddle less that of the path's end.", "eV": {"r²SCAN+rVV10": 0.25, "HSE06-D3(BJ)": 0.26, "rev-vdW-DF2": 0.25, "RPBE": 0.3, "ωB97M-V": 0.3}, "agreement": "The slab's 4 methods with dispersion span 0.05 eV, or 20% of r²SCAN+rVV10's value.", "zero_point_term_to_add_eV": {"r²SCAN+rVV10": -0.04}}, {"quantity": "largest rise", "definition": "Each method's own largest rise from one state to a later one, between the reactants and the products, among the states that it calculated. In r²SCAN+rVV10 it's from the path's start to the saddle.", "eV": {"r²SCAN+rVV10": 0.04, "HSE06-D3(BJ)": 0.03, "rev-vdW-DF2": 0.09, "RPBE": 0.33, "ωB97M-V": 0.1}, "agreement": "The slab's 4 methods with dispersion span 0.07 eV.", "zero_point_term_to_add_eV": {"r²SCAN+rVV10": -0.02}}, {"quantity": "adsorption energy", "definition": "The energy of the path's start less that of the reactants apart. It's negative where the gas binds, before it reacts. Only places near the reacting sites were searched.", "eV": {"r²SCAN+rVV10": -0.72, "HSE06-D3(BJ)": -0.82, "rev-vdW-DF2": -0.47, "RPBE": 0.24, "ωB97M-V": -0.68}, "agreement": "The slab's 4 methods with dispersion agree on the sign, and span 0.35 eV, or 49% of r²SCAN+rVV10's value. RPBE, without dispersion, has the opposite sign to r²SCAN+rVV10.", "zero_point_term_to_add_eV": {"r²SCAN+rVV10": 0.04}}, {"quantity": "reaction energy", "definition": "The energy of the path's end less that of the reactants apart. It's negative where the step releases energy. The product is the minimum in which this path ends, and may not be the lowest.", "eV": {"r²SCAN+rVV10": -0.93, "HSE06-D3(BJ)": -1.04, "rev-vdW-DF2": -0.63, "RPBE": 0.03, "ωB97M-V": -0.88}, "agreement": "The slab's 4 methods with dispersion agree on the sign, and span 0.41 eV, or 44% of r²SCAN+rVV10's value.", "zero_point_term_to_add_eV": {"r²SCAN+rVV10": 0.05}}, {"quantity": "reaction energy to the lowest product found", "definition": "The same equation's energy, to the lowest product of a separate search over sites and conformers, which a learned potential proposed and DFT relaxed. No path to that product was calculated. This case's series take this value. Its route or site, before it relaxed: ZnCH₃ goes to the As atom and CH₃ to the Ga atom. In it Ga5 is bonded to C74, As3, As2 and As17; As8 is bonded to Zn73, Ga10, Ga11 and Ga20; Zn73 is bonded to C78 and As8; C74 is bonded to H77, H76, H75 and Ga5. It's the lower of the two in r²SCAN+rVV10, but in RPBE the product of the plain reaction energy lies lower.", "eV": {"r²SCAN+rVV10": -1.05, "HSE06-D3(BJ)": -1.19, "rev-vdW-DF2": -0.75, "RPBE": 0.11, "ωB97M-V": -1.05}, "agreement": "The slab's 4 methods with dispersion agree on the sign, and span 0.44 eV, or 42% of r²SCAN+rVV10's value. RPBE, without dispersion, has the opposite sign to r²SCAN+rVV10."}], "rate_constants": {"about": "log₁₀ of rates in s⁻¹ over one saddle at one site, by harmonic transition-state theory. Each takes its method's energies, and r²SCAN+rVV10's quantum vibrations of the atoms that the zero-point terms cover, with those under 50 cm⁻¹ raised to that. The spread is that of the methods with dispersion. It isn't the whole error, since tunnelling, other paths, anharmonic motion and the other atoms' entropy are left out. None is given where a barrier is too low for the theory, or from a molecule that the method binds by under 3kT. They haven't been checked against measurements, and aren't rates of growth or etching.", "tables": [{"of": "From the gas over the saddle. It's for a free site and an ideal gas at 1 Torr, and holds while adsorbed molecules mostly desorb again. None is given where they would mostly fill the site.", "rates": [{"celsius": 400, "log10_per_second": {"r²SCAN+rVV10": null, "HSE06-D3(BJ)": null, "rev-vdW-DF2": 4.0, "RPBE": -1.3, "ωB97M-V": null}}, {"celsius": 550, "log10_per_second": {"r²SCAN+rVV10": null, "HSE06-D3(BJ)": null, "rev-vdW-DF2": 3.7, "RPBE": -0.7, "ωB97M-V": null}}, {"celsius": 700, "log10_per_second": {"r²SCAN+rVV10": null, "HSE06-D3(BJ)": null, "rev-vdW-DF2": 3.5, "RPBE": -0.2, "ωB97M-V": 4.5}}]}, {"of": "From the path's start over the saddle. The molecule can desorb instead, so this doesn't rank gases by how readily they react.", "rates": [{"celsius": 400, "log10_per_second": {"r²SCAN+rVV10": null, "HSE06-D3(BJ)": null, "rev-vdW-DF2": 11.9, "RPBE": null, "ωB97M-V": 11.8}}, {"celsius": 550, "log10_per_second": {"r²SCAN+rVV10": null, "HSE06-D3(BJ)": null, "rev-vdW-DF2": 12.0, "RPBE": null, "ωB97M-V": 11.9}}, {"celsius": 700, "log10_per_second": {"r²SCAN+rVV10": null, "HSE06-D3(BJ)": null, "rev-vdW-DF2": 12.1, "RPBE": null, "ωB97M-V": 12.0}}]}, {"of": "Backwards from the path's end over the saddle.", "rates": [{"celsius": 400, "log10_per_second": {"r²SCAN+rVV10": 11.1, "HSE06-D3(BJ)": 11.1, "rev-vdW-DF2": 11.1, "RPBE": 10.7, "ωB97M-V": 10.8}, "spread_in_decades": 0.3}, {"celsius": 550, "log10_per_second": {"r²SCAN+rVV10": 11.5, "HSE06-D3(BJ)": 11.4, "rev-vdW-DF2": 11.4, "RPBE": 11.1, "ωB97M-V": 11.2}, "spread_in_decades": 0.3}, {"celsius": 700, "log10_per_second": {"r²SCAN+rVV10": 11.7, "HSE06-D3(BJ)": 11.7, "rev-vdW-DF2": 11.7, "RPBE": 11.4, "ωB97M-V": 11.4}, "spread_in_decades": 0.3}]}]}, "states": {"about": "All of these are r²SCAN+rVV10's, unless a key names another method. An atom's number is its place in the cell, and a bonded neighbour is any atom within about 1.3 times the sum of the covalent radii, which at a saddle can be a mere contact. Energies count from the surface before the step, with any arriving gas far away. An imaginary wavenumber is from DFT's curvature along a direction that the optimiser's model gave, so its size is a lower limit. A slab's gap and edges are those of the whole thin slab at its k-points, surface states and underside included, so they aren't the material's own. Those points omit Γ, so they can overstate even the slab's gap, and serve only to compare states. Where a molecule has no bound empty level, its LUMO is a state of its box. The dipole is the whole cell's, and is positive where its positive end is on top.", "in_order": [{"state": "the surface before the step", "is": "a minimum", "bonded_neighbours_Å": {"Ga5": "As17 2.41, As2 2.42, As3 2.42", "As8": "Ga11 2.42, Ga10 2.42, Ga20 2.47"}, "bader_charges_e": {"Ga5": 0.68, "As8": -0.63}, "gap_eV": {"r²SCAN+rVV10": 1.73, "HSE06-D3(BJ)": 2.11}, "band_edges_from_the_vacuum_eV": {"r²SCAN+rVV10": {"highest_filled": -5.48, "lowest_empty": -3.75}, "HSE06-D3(BJ)": {"highest_filled": -5.66, "lowest_empty": -3.54}}, "dipole_e_Å": -0.12}, {"state": "the arriving gas", "is": "a molecule of ZnC₂H₆", "lengths_Å": {"Zn73–C74": 1.91}, "bonded_neighbours_Å": {"Zn73": "C78 1.91, C74 1.91", "C74": "H77 1.09, H75 1.09, H76 1.09, Zn73 1.91"}, "bader_charges_e": {"Zn73": 0.8, "C74": -0.37}, "homo_lumo_gap_eV": {"r²SCAN+rVV10": 5.88, "HSE06-D3(BJ)": 6.15}}, {"state": "the path's start", "is": "a minimum", "energy_eV": -0.72, "lengths_Å": {"Zn73–As8": 3.07, "C74–Ga5": 2.49, "Zn73–C74": 1.97}, "bonded_neighbours_Å": {"Ga5": "As2 2.44, As3 2.44, As17 2.44, C74 2.49", "As8": "Ga11 2.42, Ga10 2.42, Ga20 2.48", "Zn73": "C78 1.92, C74 1.97", "C74": "H76 1.09, H77 1.09, H75 1.09, Zn73 1.97, Ga5 2.49"}, "bader_charges_e": {"Ga5": 0.78, "As8": -0.7, "Zn73": 0.82, "C74": -0.45, "sum over the atoms from the gas": 0.03}, "gap_eV": {"r²SCAN+rVV10": 1.76, "HSE06-D3(BJ)": 2.15}, "dipole_e_Å": 0.04}, {"state": "the saddle", "is": "a saddle", "energy_eV": -0.68, "lengths_Å": {"Zn73–As8": 2.72, "C74–Ga5": 2.24, "Zn73–C74": 2.06}, "angles_deg": {"C74–Zn73–As8": 98, "Zn73–C74–Ga5": 153}, "imaginary_wavenumber_per_cm": 181, "bonded_neighbours_Å": {"Ga5": "C74 2.24, As3 2.46, As2 2.46, As17 2.46", "As8": "Ga11 2.42, Ga10 2.43, Ga20 2.49, Zn73 2.72", "Zn73": "C78 1.93, C74 2.06, As8 2.72", "C74": "H76 1.08, H77 1.09, H75 1.09, Zn73 2.06, Ga5 2.24"}, "bader_charges_e": {"Ga5": 0.82, "As8": -0.77, "Zn73": 0.82, "C74": -0.56, "sum over the atoms from the gas": 0.07}, "gap_eV": {"r²SCAN+rVV10": 1.74, "HSE06-D3(BJ)": 2.13}, "dipole_e_Å": 0.06}, {"state": "the path's end", "is": "a minimum", "energy_eV": -0.93, "lengths_Å": {"Zn73–As8": 2.37, "C74–Ga5": 2.0, "Zn73–C74": 2.7}, "bonded_neighbours_Å": {"Ga5": "C74 2.00, As3 2.47, As2 2.48, As17 2.49", "As8": "Zn73 2.37, Ga11 2.44, Ga10 2.45, Ga20 2.51", "Zn73": "C78 1.92, As8 2.37", "C74": "H76 1.09, H75 1.09, H77 1.10, Ga5 2.00"}, "bader_charges_e": {"Ga5": 0.9, "As8": -0.81, "Zn73": 0.75, "C74": -0.39, "sum over the atoms from the gas": -0.02}, "gap_eV": {"r²SCAN+rVV10": 1.69, "HSE06-D3(BJ)": 2.09}, "dipole_e_Å": 0.07}]}, "structures": {"about": "Positions in Å of the reacting groups and the atoms that hold them, with the vacuum along +z. The slab is periodic in its plane, so two bonded atoms may be printed a cell apart. The minima and saddles are r²SCAN+rVV10's.", "the path's start": "As2 3.98 1.12 15.49; As3 7.99 1.13 15.50; Ga5 5.98 2.45 15.03; As8 4.01 6.85 15.45; Ga10 1.98 8.01 14.82; Ga11 6.00 8.05 14.78; As17 5.99 4.13 13.26; Ga20 4.02 5.58 13.32; Zn73 5.87 5.87 17.68; C74 5.94 4.04 16.94; H75 6.83 4.13 16.31; H76 6.03 3.26 17.70; H77 4.99 4.00 16.41; C78 5.84 7.47 18.74; H79 6.11 8.34 18.14; H80 4.85 7.64 19.16; H81 6.56 7.40 19.57", "the saddle": "As2 3.98 1.10 15.49; As3 7.98 1.15 15.52; Ga5 5.97 2.51 15.15; As8 4.02 6.89 15.39; Ga10 1.95 8.03 14.83; Ga11 6.04 8.08 14.77; As17 5.99 4.10 13.27; Ga20 4.03 5.55 13.29; Zn73 5.39 5.90 17.53; C74 5.76 4.01 16.79; H75 6.62 4.45 16.29; H76 5.92 3.36 17.65; H77 4.77 4.04 16.34; C78 5.46 7.26 18.90; H79 5.70 8.22 18.45; H80 4.49 7.34 19.39; H81 6.21 7.03 19.66", "the path's end": "As2 4.00 1.08 15.48; As3 7.96 1.15 15.52; Ga5 5.97 2.59 15.32; As8 4.01 7.02 15.22; Ga10 1.86 8.10 14.79; Ga11 6.14 8.12 14.77; As17 6.01 4.07 13.32; Ga20 4.05 5.48 13.24; Zn73 4.24 6.12 17.40; C74 5.63 3.88 16.82; H75 6.26 4.77 16.72; H76 5.74 3.44 17.81; H77 4.57 4.11 16.65; C78 4.17 5.99 19.31; H79 3.72 6.88 19.76; H80 3.58 5.11 19.60; H81 5.18 5.86 19.70"}, "run_times": ["relaxations with the learned potential PET-MAD and D3(BJ) (72 atoms): 32 s on 8 vCPUs (AMD EPYC).", "search for the step's paths with the learned potential PET-MAD and D3(BJ) (81 atoms): 2,037 s on 16 vCPUs (AMD EPYC).", "r²SCAN+rVV10 relaxation in our DFT code, with the learned potential PET-MAD choosing the steps, 6 runs (72 to 81 atoms): 72 to 317 s each on 16 vCPUs (AMD EPYC, Intel Xeon).", "r²SCAN+rVV10 single point in our DFT code, with a search for lower electronic states, 9 runs (72 to 81 atoms): 129 to 285 s each on 16 vCPUs (AMD EPYC, Intel Xeon, Intel Xeon 6975P-C).", "r²SCAN+rVV10 relaxation of a molecule in our DFT code, with the learned potential PET-MAD choosing the steps (9 atoms): 16 s on 8 vCPUs (AMD EPYC).", "r²SCAN+rVV10 single point of a molecule in our DFT code, with a search for lower electronic states (9 atoms): 17 s on 8 vCPUs (AMD EPYC).", "r²SCAN+rVV10 search for saddles and their ends in our DFT code, with the learned potential PET-MAD choosing the steps (81 atoms): 1,340 s on 16 vCPUs (Intel Xeon).", "search for the lowest product with the learned potential PET-MAD and D3(BJ) (81 atoms): 203 s on 16 vCPUs (Intel Xeon).", "rev-vdW-DF2 single point in our DFT code, with a search for lower electronic states, 2 runs (72 to 81 atoms): 80 to 117 s each on 16 vCPUs (AMD EPYC).", "RPBE single point in our DFT code, with a search for lower electronic states, 2 runs (72 to 81 atoms): 84 to 109 s each on 16 vCPUs (AMD EPYC).", "HSE06-D3(BJ) single point in our DFT code, with a search for lower electronic states (81 atoms): 27 s on one H100.", "ωB97M-V single point in our DFT code, with a search for lower electronic states (81 atoms): 76 s on one H100.", "rev-vdW-DF2 single point of a molecule in our DFT code, with a search for lower electronic states (9 atoms): 94 s on 8 vCPUs (Intel Xeon).", "RPBE single point of a molecule in our DFT code, with a search for lower electronic states (9 atoms): 56 s on 8 vCPUs (Intel Xeon).", "HSE06-D3(BJ) single point of a molecule in our DFT code, with a search for lower electronic states (9 atoms): 121 s on 8 vCPUs (Intel Xeon).", "ωB97M-V single point of a molecule in our DFT code, with a search for lower electronic states (9 atoms): 247 s on 8 vCPUs (Intel Xeon).", "HSE06-D3(BJ) single point in our DFT code, with a search for lower electronic states (72 atoms): 21 s on one H200.", "ωB97M-V single point in our DFT code, with a search for lower electronic states (72 atoms): 57 s on one H200.", "rev-vdW-DF2 single points on 3 structures in our DFT code, with a search for lower electronic states (81 atoms): 336 s on 16 vCPUs (AMD EPYC).", "RPBE single points on 3 structures in our DFT code, with a search for lower electronic states (81 atoms): 346 s on 16 vCPUs (Intel Xeon).", "HSE06-D3(BJ) single points on 3 structures in our DFT code, with a search for lower electronic states (81 atoms): 2,610 s on 16 vCPUs (AMD EPYC).", "ωB97M-V single points on 3 structures in our DFT code, with a search for lower electronic states (81 atoms): 11,021 s on 16 vCPUs (Intel Xeon).", "r²SCAN+rVV10 force constants by finite differences in our DFT code, 4 runs (72 to 81 atoms): 1,142 to 3,622 s each on 16 vCPUs (AMD EPYC, Intel Xeon).", "r²SCAN+rVV10 force constants by finite differences in our DFT code (9 atoms): 778 s on 8 vCPUs (Intel Xeon)."]}